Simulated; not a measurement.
{"formula": "SrGaF5", "space_group": "I4/m", "property": "band gap", "method": {"name": "HSE06, without phonons or spin–orbit coupling, but for the values that name the coupling", "program": "dft"}, "notes": ["Coordinates of k are in the reciprocal axes of the conventional cell."], "values": {"band_gap_eV": 8.3, "gap_type": "indirect", "valence_top_at": "zone-boundary point k = (1, 0, 0)", "conduction_bottom_at": "Γ", "least_direct_gap_eV": 8.35, "least_direct_gap_at": "Γ", "band_gap_with_spin_orbit_eV": 8.3}, "structure": {"cell": {"a": 14.389, "c": 7.348}, "sites": [["Sr", "8h", 0.0494, 0.2231, 0], ["Sr", "8h", 0.2538, 0.4312, 0], ["Ga", "4c", 0, 0.5, 0], ["Ga", "4e", 0, 0, 0.2519], ["Ga", "8h", 0.1851, 0.6673, 0], ["F", "2a", 0, 0, 0], ["F", "2b", 0, 0, 0.5], ["F", "4d", 0, 0.5, 0.25], ["F", "8h", 0.0663, 0.3872, 0], ["F", "8h", 0.1209, 0.5488, 0], ["F", "8h", 0.2253, 0.2585, 0], ["F", "16i", 0.0411, 0.8766, 0.2408], ["F", "16i", 0.0986, 0.7092, 0.1748], ["F", "16i", 0.1058, 0.2398, 0.3254]], "relaxed_in": "r²SCAN", "starting_structure": "a calculated one from the Materials Project"}, "ground_state": {"method": "r²SCAN", "program": "dft", "energy_above_hull_meV_per_atom": 25, "band_gap_eV": 6.86, "magnetic_order": "none"}, "notes_on_the_results": {"notes": ["Spin–orbit coupling doesn't change the gap in r²SCAN on this structure, and so is taken not to change HSE06's.", "The remaining notes are on the crystal's structure and ground state.", "The crystal's relaxation began in space group I4 with 56 atoms in the primitive cell, and ended within 0.03 Å of the higher symmetry of space group I4/m.", "The crystal lies 25 meV per atom above another structure of this formula, one built by analogy with a form of SrAlF₅, in space group P2_1/c."], "on_the_method": {"known_error": "In our tests on 19 halides to which it gave over 6 eV, HSE06 was 2 eV narrower than the measured gap on average."}}, "run_times": {"this_property": ["HSE06 single point with band energies (56 atoms, 3×3×3 k-mesh, bands at 1 k-point): 59 s on 32 vCPUs (AMD EPYC).", "r²SCAN+SOC single point with band energies (56 atoms, 3×3×3 k-mesh, with a search for the band edges over many further k-points): 2.3 min on 16 vCPUs (Intel Xeon).", "Together these used 68 vCPU-minutes.", "Of these, the runs added for a study of the band edges with spin–orbit coupling (methods run: r²SCAN+SOC) used 37 vCPU-minutes.", "A calculation may also rest on runs that weren't added for it."]}}